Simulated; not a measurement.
{"series": "dissociative adsorption, as the crystal changes (reaction: AsH₂C(CH₃)₃(g) → AsHC(CH₃)₃* + H*; face: (001)-c(4×4)β; cover of the other sites: none; at the two atoms of one dimer (bare As and bare As))", "what_changes": "the crystal", "about": "These values are gathered from the members' own records, and the series may have further members that aren't given here. A pair of members is compared in the methods that have both. The methods disagree on it if two put it in opposite orders, each by more than any stated margin, and it's otherwise too close to tell if one is within that margin. Signs are counted likewise. A percentage is null where the mean size is within the margin. Agreement between methods doesn't show that they're right.", "quantities": [{"quantity": "the barrier from the lowest earlier minimum on the surface to the saddle, in eV", "methods_and_checks": ["Plane-wave PAW DFT on slabs in the DFT code, with no zero-point terms. A learned potential proposed the structures, r²SCAN+rVV10 converged them, and any other method is a single point on those. This sort of step missed our check against measurements. Against 3 measured activation energies of hydrides' and HCl's sticking on Si(001) and Ge(001), with zero-point terms added and the lowest of our mechanisms for each, r²SCAN+rVV10 was off by 0.33 eV on average (98% of their mean size), and too low in each. On the same structures the error was 0.26 eV (77%) in HSE06-D3(BJ), 0.21 eV (62%) in rev-vdW-DF2, 0.19 eV (57%) in RPBE. An apparent activation energy of sticking is only a rough measure of the saddle's energy from the gas. RPBE has no dispersion term, so can put a state that dispersion binds, as it does a large adsorbed molecule, far too high. The methods' agreement is therefore also counted without it."], "members": [{"member": "AlAs", "note": "Its own record lists a doubt. ", "r²SCAN+rVV10": 1.76, "HSE06-D3(BJ)": 1.9, "rev-vdW-DF2": 1.65, "RPBE": 1.65}, {"member": "GaAs", "note": "Its own record lists a doubt. ", "r²SCAN+rVV10": 1.68, "HSE06-D3(BJ)": 1.77, "rev-vdW-DF2": 1.58, "RPBE": 1.74}], "agreement": {"margin": 0.03, "all methods but RPBE": {"on_each_member's_sign": {"agree": 2, "disagree": 0}, "on_each_pair's_order": {"agree": 1, "disagree": 0}}, "all methods": {"on_each_member's_sign": {"agree": 2, "disagree": 0}, "on_each_pair's_order": {"agree": 0, "disagree": 1}}, "HSE06-D3(BJ) against r²SCAN+rVV10": {"on_each_member's_sign": {"agree": 2, "disagree": 0}, "on_each_pair's_order": {"agree": 1, "disagree": 0}, "mean_difference": 0.115, "mean_absolute_difference_as_percent_of_the_mean_size": 6.7, "mean_absolute_difference_in_changes_between_members_as_percent_of_their_mean_size": 62.5}, "rev-vdW-DF2 against r²SCAN+rVV10": {"on_each_member's_sign": {"agree": 2, "disagree": 0}, "on_each_pair's_order": {"agree": 1, "disagree": 0}, "mean_difference": -0.105, "mean_absolute_difference_as_percent_of_the_mean_size": 6.1, "mean_absolute_difference_in_changes_between_members_as_percent_of_their_mean_size": 12.5}, "RPBE against r²SCAN+rVV10": {"on_each_member's_sign": {"agree": 2, "disagree": 0}, "on_each_pair's_order": {"agree": 0, "disagree": 1}, "mean_difference": -0.025, "mean_absolute_difference_as_percent_of_the_mean_size": 4.9, "mean_absolute_difference_in_changes_between_members_as_percent_of_their_mean_size": 212.5}}}, {"quantity": "the largest rise on the whole way from the reactants to the products, any desorption included, in eV", "methods_and_checks": ["Plane-wave PAW DFT on slabs in the DFT code, with no zero-point terms. A learned potential proposed the structures, r²SCAN+rVV10 converged them, and any other method is a single point on those. This sort of step missed our check against measurements. Against 3 measured activation energies of hydrides' and HCl's sticking on Si(001) and Ge(001), with zero-point terms added and the lowest of our mechanisms for each, r²SCAN+rVV10 was off by 0.33 eV on average (98% of their mean size), and too low in each. On the same structures the error was 0.26 eV (77%) in HSE06-D3(BJ), 0.21 eV (62%) in rev-vdW-DF2, 0.19 eV (57%) in RPBE. An apparent activation energy of sticking is only a rough measure of the saddle's energy from the gas. RPBE has no dispersion term, so can put a state that dispersion binds, as it does a large adsorbed molecule, far too high. The methods' agreement is therefore also counted without it."], "members": [{"member": "AlAs", "note": "Its own record lists a doubt. ", "r²SCAN+rVV10": 1.76, "HSE06-D3(BJ)": 1.9, "rev-vdW-DF2": 1.65, "RPBE": 1.91}, {"member": "GaAs", "note": "Its own record lists a doubt. ", "r²SCAN+rVV10": 1.68, "HSE06-D3(BJ)": 1.77, "rev-vdW-DF2": 1.58, "RPBE": 1.99}], "agreement": {"margin": 0.03, "all methods but RPBE": {"on_each_member's_sign": {"agree": 2, "disagree": 0}, "on_each_pair's_order": {"agree": 1, "disagree": 0}}, "all methods": {"on_each_member's_sign": {"agree": 2, "disagree": 0}, "on_each_pair's_order": {"agree": 0, "disagree": 1}}, "HSE06-D3(BJ) against r²SCAN+rVV10": {"on_each_member's_sign": {"agree": 2, "disagree": 0}, "on_each_pair's_order": {"agree": 1, "disagree": 0}, "mean_difference": 0.115, "mean_absolute_difference_as_percent_of_the_mean_size": 6.7, "mean_absolute_difference_in_changes_between_members_as_percent_of_their_mean_size": 62.5}, "rev-vdW-DF2 against r²SCAN+rVV10": {"on_each_member's_sign": {"agree": 2, "disagree": 0}, "on_each_pair's_order": {"agree": 1, "disagree": 0}, "mean_difference": -0.105, "mean_absolute_difference_as_percent_of_the_mean_size": 6.1, "mean_absolute_difference_in_changes_between_members_as_percent_of_their_mean_size": 12.5}, "RPBE against r²SCAN+rVV10": {"on_each_member's_sign": {"agree": 2, "disagree": 0}, "on_each_pair's_order": {"agree": 0, "disagree": 1}, "mean_difference": 0.23, "mean_absolute_difference_as_percent_of_the_mean_size": 13.4, "mean_absolute_difference_in_changes_between_members_as_percent_of_their_mean_size": 200.0}}}, {"quantity": "the saddle's energy from the gas, in eV", "methods_and_checks": ["Plane-wave PAW DFT on slabs in the DFT code, with no zero-point terms. A learned potential proposed the structures, r²SCAN+rVV10 converged them, and any other method is a single point on those. This sort of step missed our check against measurements. Against 3 measured activation energies of hydrides' and HCl's sticking on Si(001) and Ge(001), with zero-point terms added and the lowest of our mechanisms for each, r²SCAN+rVV10 was off by 0.33 eV on average (98% of their mean size), and too low in each. On the same structures the error was 0.26 eV (77%) in HSE06-D3(BJ), 0.21 eV (62%) in rev-vdW-DF2, 0.19 eV (57%) in RPBE. An apparent activation energy of sticking is only a rough measure of the saddle's energy from the gas. RPBE has no dispersion term, so can put a state that dispersion binds, as it does a large adsorbed molecule, far too high. The methods' agreement is therefore also counted without it."], "members": [{"member": "AlAs", "note": "Its own record lists a doubt. ", "r²SCAN+rVV10": 1.27, "HSE06-D3(BJ)": 1.18, "rev-vdW-DF2": 1.19, "RPBE": 1.91}, {"member": "GaAs", "note": "Its own record lists a doubt. ", "r²SCAN+rVV10": 1.19, "HSE06-D3(BJ)": 1.05, "rev-vdW-DF2": 1.12, "RPBE": 1.99}], "agreement": {"margin": 0.03, "all methods but RPBE": {"on_each_member's_sign": {"agree": 2, "disagree": 0}, "on_each_pair's_order": {"agree": 1, "disagree": 0}}, "all methods": {"on_each_member's_sign": {"agree": 2, "disagree": 0}, "on_each_pair's_order": {"agree": 0, "disagree": 1}}, "HSE06-D3(BJ) against r²SCAN+rVV10": {"on_each_member's_sign": {"agree": 2, "disagree": 0}, "on_each_pair's_order": {"agree": 1, "disagree": 0}, "mean_difference": -0.115, "mean_absolute_difference_as_percent_of_the_mean_size": 9.3, "mean_absolute_difference_in_changes_between_members_as_percent_of_their_mean_size": 62.5}, "rev-vdW-DF2 against r²SCAN+rVV10": {"on_each_member's_sign": {"agree": 2, "disagree": 0}, "on_each_pair's_order": {"agree": 1, "disagree": 0}, "mean_difference": -0.075, "mean_absolute_difference_as_percent_of_the_mean_size": 6.1, "mean_absolute_difference_in_changes_between_members_as_percent_of_their_mean_size": 12.5}, "RPBE against r²SCAN+rVV10": {"on_each_member's_sign": {"agree": 2, "disagree": 0}, "on_each_pair's_order": {"agree": 0, "disagree": 1}, "mean_difference": 0.72, "mean_absolute_difference_as_percent_of_the_mean_size": 58.5, "mean_absolute_difference_in_changes_between_members_as_percent_of_their_mean_size": 200.0}}}, {"quantity": "the adsorption energy, in eV", "methods_and_checks": ["Plane-wave PAW DFT on slabs in the DFT code, with no zero-point terms. A learned potential proposed the structures, r²SCAN+rVV10 converged them, and any other method is a single point on those. This sort of step missed our check against measurements. Against 3 measured activation energies of hydrides' and HCl's sticking on Si(001) and Ge(001), with zero-point terms added and the lowest of our mechanisms for each, r²SCAN+rVV10 was off by 0.33 eV on average (98% of their mean size), and too low in each. On the same structures the error was 0.26 eV (77%) in HSE06-D3(BJ), 0.21 eV (62%) in rev-vdW-DF2, 0.19 eV (57%) in RPBE. An apparent activation energy of sticking is only a rough measure of the saddle's energy from the gas. RPBE has no dispersion term, so can put a state that dispersion binds, as it does a large adsorbed molecule, far too high. The methods' agreement is therefore also counted without it."], "members": [{"member": "AlAs", "note": "Its own record lists a doubt. ", "r²SCAN+rVV10": -0.5, "HSE06-D3(BJ)": -0.71, "rev-vdW-DF2": -0.46, "RPBE": 0.26}, {"member": "GaAs", "note": "Its own record lists a doubt. ", "r²SCAN+rVV10": -0.49, "HSE06-D3(BJ)": -0.72, "rev-vdW-DF2": -0.46, "RPBE": 0.25}], "agreement": {"margin": 0.03, "all methods but RPBE": {"on_each_member's_sign": {"agree": 2, "disagree": 0}, "on_each_pair's_order": {"agree": 0, "disagree": 0, "too_close_to_tell": 1}}, "all methods": {"on_each_member's_sign": {"agree": 0, "disagree": 2}, "on_each_pair's_order": {"agree": 0, "disagree": 0, "too_close_to_tell": 1}}, "HSE06-D3(BJ) against r²SCAN+rVV10": {"on_each_member's_sign": {"agree": 2, "disagree": 0}, "on_each_pair's_order": {"agree": 0, "disagree": 0, "too_close_to_tell": 1}, "mean_difference": -0.22, "mean_absolute_difference_as_percent_of_the_mean_size": 44.4, "mean_absolute_difference_in_changes_between_members_as_percent_of_their_mean_size": null}, "rev-vdW-DF2 against r²SCAN+rVV10": {"on_each_member's_sign": {"agree": 2, "disagree": 0}, "on_each_pair's_order": {"agree": 0, "disagree": 0, "too_close_to_tell": 1}, "mean_difference": 0.035, "mean_absolute_difference_as_percent_of_the_mean_size": 7.1, "mean_absolute_difference_in_changes_between_members_as_percent_of_their_mean_size": null}, "RPBE against r²SCAN+rVV10": {"on_each_member's_sign": {"agree": 0, "disagree": 2}, "on_each_pair's_order": {"agree": 0, "disagree": 0, "too_close_to_tell": 1}, "mean_difference": 0.75, "mean_absolute_difference_as_percent_of_the_mean_size": 151.5, "mean_absolute_difference_in_changes_between_members_as_percent_of_their_mean_size": null}}}, {"quantity": "the reaction energy, in eV", "methods_and_checks": ["Plane-wave PAW DFT on slabs in the DFT code, with no zero-point terms. A learned potential proposed the structures, r²SCAN+rVV10 converged them, and any other method is a single point on those. This sort of step missed our check against measurements. Against 3 measured activation energies of hydrides' and HCl's sticking on Si(001) and Ge(001), with zero-point terms added and the lowest of our mechanisms for each, r²SCAN+rVV10 was off by 0.33 eV on average (98% of their mean size), and too low in each. On the same structures the error was 0.26 eV (77%) in HSE06-D3(BJ), 0.21 eV (62%) in rev-vdW-DF2, 0.19 eV (57%) in RPBE. An apparent activation energy of sticking is only a rough measure of the saddle's energy from the gas. RPBE has no dispersion term, so can put a state that dispersion binds, as it does a large adsorbed molecule, far too high. The methods' agreement is therefore also counted without it."], "members": [{"member": "AlAs", "note": "Its own record lists a doubt. ", "r²SCAN+rVV10": -0.73, "HSE06-D3(BJ)": -0.99, "rev-vdW-DF2": -0.6, "RPBE": 0.17}, {"member": "GaAs", "note": "Its own record lists a doubt. ", "r²SCAN+rVV10": -0.7, "HSE06-D3(BJ)": -0.96, "rev-vdW-DF2": -0.54, "RPBE": 0.25}], "agreement": {"margin": 0.03, "all methods but RPBE": {"on_each_member's_sign": {"agree": 2, "disagree": 0}, "on_each_pair's_order": {"agree": 0, "disagree": 0, "too_close_to_tell": 1}}, "all methods": {"on_each_member's_sign": {"agree": 0, "disagree": 2}, "on_each_pair's_order": {"agree": 0, "disagree": 0, "too_close_to_tell": 1}}, "HSE06-D3(BJ) against r²SCAN+rVV10": {"on_each_member's_sign": {"agree": 2, "disagree": 0}, "on_each_pair's_order": {"agree": 0, "disagree": 0, "too_close_to_tell": 1}, "mean_difference": -0.26, "mean_absolute_difference_as_percent_of_the_mean_size": 36.4, "mean_absolute_difference_in_changes_between_members_as_percent_of_their_mean_size": 0.0}, "rev-vdW-DF2 against r²SCAN+rVV10": {"on_each_member's_sign": {"agree": 2, "disagree": 0}, "on_each_pair's_order": {"agree": 0, "disagree": 0, "too_close_to_tell": 1}, "mean_difference": 0.145, "mean_absolute_difference_as_percent_of_the_mean_size": 20.3, "mean_absolute_difference_in_changes_between_members_as_percent_of_their_mean_size": 100.0}, "RPBE against r²SCAN+rVV10": {"on_each_member's_sign": {"agree": 0, "disagree": 2}, "on_each_pair's_order": {"agree": 0, "disagree": 0, "too_close_to_tell": 1}, "mean_difference": 0.925, "mean_absolute_difference_as_percent_of_the_mean_size": 129.4, "mean_absolute_difference_in_changes_between_members_as_percent_of_their_mean_size": 166.7}}}]}